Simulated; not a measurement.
{"formula": "CsAuBr2Cl", "space_group": "I4/mmm", "property": "refractive index and optical absorption", "method": {"name": "r²SCAN+rVV10 by independent particles, moved to HSE06's gap, without excitons, local fields, phonons or spin–orbit coupling", "program": "dft", "known_error": "In our tests on 54 crystals with direct gaps over 1.2 eV, it missed the refractive index measured below the gap by 3% on average, while Abbe numbers were about a quarter too high, and absorption near the edge was often only half the measured."}, "notes": ["If p, d or f levels of Au form a band edge, spin–orbit coupling mixes them, which can shrink the spread between polarisations.", "Coordinates of k are in the reciprocal axes of the conventional cell."], "caution": "The crystal's structure or ground state is in some doubt; see the notes after the results.", "structure": {"cell": {"a": 7.651, "c": 10.895}, "sites": [["Cs", "4d", 0, 0.5, 0.25], ["Au", "2a", 0, 0, 0], ["Au", "2b", 0, 0, 0.5], ["Br", "8h", 0.23, 0.23, 0], ["Cl", "4e", 0, 0, 0.2873]], "relaxed_in": "r²SCAN+rVV10", "starting_structure": "a calculated one, made by putting other elements into a structure from the Materials Project or the Crystallography Open Database and relaxing it with the learned potential PET-OMat"}, "values": {"refractive_index_at_long_wavelengths": 3.22, "electronic_permittivity": 11.1, "refractive_index_at_589_nm": 1.5, "refractive_index_at_589_nm_by_polarisation": {"across c": 1.19, "along c": 2.11}, "birefringence_at_long_wavelengths": 1.834, "birefringence_at_589_nm": 0.924, "abbe_number": null, "onset_of_direct_absorption_at_1_per_μm_eV": 0.8, "onset_above_band_gap_eV": 0.04, "onset_of_direct_absorption_at_10_per_μm_eV": 0.87, "direct_absorption_at_589_nm_per_μm": 40, "efficiency_of_an_ideal_solar_cell_0.5_μm_thick_by_direct_absorption_percent": 24.1}, "ground_state": {"method": "r²SCAN+rVV10", "program": "dft", "energy_above_hull_meV_per_atom": 0, "magnetic_order": "none"}, "notes_on_the_results": {"notes": ["Every transition is moved up by 0.33 eV, which makes the least direct gap 0.80 eV, as in HSE06. The band gap in HSE06 is 0.76 eV, and without phonons nothing is absorbed between the two.", "The transition across r²SCAN+rVV10's least direct gap, at a point near k = (0.46, 0, 0.03), is allowed: its Kane energy 2|p|²/m is 3.42 eV, as a mean over polarisations (5.1 across c and 0.00 along c).", "Some polarisation reaches 1 per μm at 0.80 eV, and at 1.68 eV all of them do, a spread of 0.88 eV. By axis, it is first reached at 0.80 eV across c and 1.68 eV along c.", "Up to 8 eV, the mean ε₂, smoothed by 0.1 eV, has peaks of 13 at 1.0 eV, 15 at 1.7 eV, 1.9 at 3.6 eV and 2.3 at 5.6 eV.", "Light of 589 nm lies above the direct gap, so the index there is the real part of a complex one, which we haven't tested and which can change fast with the wavelength. The mean index doesn't rise from 656 nm to 486, where it is 1.95 and 1.27, so it has no Abbe number.", "The mean indices, the absorption, its onsets and the efficiency are from n and k averaged over the three principal polarisations, whose permittivities are the eigenvalues of the complex tensor. The electronic permittivity is the mean of those eigenvalues in the static limit, and so needn't be the mean index squared. At 589 nm the three polarisations have indices of 1.19, 1.19 and 2.11, and coefficients 4πk/λ of 59, 59 and 1.2 per μm. Where the polarisations differ much, a real film or powder can be far from their mean, depending on its grains' size and orientation. Strong transitions at lower photon energies push at least one polarisation's ε₁ near or below zero there. Local fields and those transitions' lifetimes would move and weaken that resonance, so the values at this wavelength are only rough.", "Sunlight (AM1.5G) offers 57.0 mA/cm² above the band gap of 0.76 eV, of which a film 500 nm thick on a mirror, with no reflection at its front, absorbs 54.5. With only the radiative loss of a perfect absorber with that gap, a film's efficiency would be 24.1%.", "The onsets share the error of HSE06's gap. In our one test on a compound with trivalent Cu, Ag or Au, the mixed-valent AgO, HSE06's gap was a few tenths of an eV narrower than the measured one. But that measurement is probably of its wider, direct gap, so the test may show no error. HSE06 often overstates other metals' gaps between d levels.", "The remaining notes are on the crystal's structure and ground state.", "In r²SCAN+rVV10, a gap as narrow as this crystal's is often half the real one, or less."]}, "run_times": {"this_property": ["HSE06 single point with band energies (10 atoms, 75 k-points, bands at 4 k-points): 20 s on 16 vCPUs (AMD EPYC).", "r²SCAN+rVV10 single point with independent-particle optics (10 atoms, 5×5×5 k-mesh, 105 bands, k·p interpolation between the k-points): 41 s on 4 vCPUs (Intel Xeon).", "r²SCAN+rVV10 single point with independent-particle optics (10 atoms, 5×5×5 k-mesh, 1 k-point for the optics, 14 empty bands): 25 s on 4 vCPUs (Intel Xeon).", "Together these used 9.7 vCPU-minutes."]}}